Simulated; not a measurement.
{"formula": "MnZrSnSe3", "space_group": "Cmcm", "property": "altermagnetism and spin splitting", "method": {"name": "r²SCAN+rVV10", "program": "dft", "known_error": "Its classing of a given order agreed with a second analysis for all 137 antiferromagnets in our tests, so it is as sure as the calculated order and structure."}, "notes": ["The values leave out spin–orbit coupling.", "The remaining notes are on the crystal's structure and ground state.", "Without a U, r²SCAN+rVV10 can turn an insulating sulfide or selenide with moments into a metal, as r²SCAN did GaV₄S₈ in our tests, though most such metals had no gap in HSE06 either.", "r²SCAN+rVV10 can give a metal moments that are too large, or that the real one lacks, and can choose the wrong order."], "caution": "The crystal's structure or ground state is in some doubt; see the notes after the results.", "values": {"is_altermagnet": false, "largest_spin_moment_within_a_sphere_μB": 3.63}, "structure": {"cell": {"a": 3.808, "b": 13.883, "c": 10.244}, "sites": [["Mn", "4c", 0, 0.4528, 0.25], ["Zr", "4a", 0, 0, 0], ["Sn", "4c", 0, 0.7902, 0.25], ["Se", "4c", 0, 0.0707, 0.25], ["Se", "8f", 0, 0.3613, 0.0376]], "relaxed_in": "r²SCAN+rVV10", "starting_structure": "a calculated one from the Alexandria database"}, "ground_state": {"method": "r²SCAN+rVV10", "program": "dft", "energy_above_hull_meV_per_atom": 190, "magnetic_order": "antiferromagnetic"}, "notes_on_the_results": {"notes": ["In the calculated order, spins are parallel out to 6.52 Å, and opposed in all of the Mn–Mn pairs at 7.20 Å and in none at 7.62 Å. The real crystal's pattern can be another.", "It isn't an altermagnet, since a translation takes one spin's atoms to the other's, which makes the two spins' bands the same at every k-point. None of the orders that were searched is one.", "The remaining notes are on the crystal's structure and ground state.", "Started from a learned potential's guess instead, DFT relaxes the crystal into another form, with space group Cmcm and 22.78 Å³ per atom, which is 13 meV per atom lower, and which the energy above the hull doesn't count."]}}